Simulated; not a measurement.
{"formula": "CdCr2S4", "space_group": "Fd-3m", "property": "the electronic and static permittivities, Born charges and optical vibrations at Γ", "method": {"name": "the dielectric response, starting from the crystal as relaxed in r²SCAN+rVV10", "program": "our DFT code", "run_in": "r²SCAN+rVV10, with HSE06's ε∞", "as_run": ["Our DFT code calculated the vibrations at Γ and the Born charges in r²SCAN+rVV10, from the forces and the Berry phases with atoms moved, for the relaxed crystal, in its magnetic order. Perturbation theory here doesn't take that functional with spin, so the electronic permittivity is HSE06's, on the same structure. In our tests HSE06's electronic permittivity was 5% below the measured one in MnO, and 7 to 25% below PBEsol+U's in four oxides."], "by_quantity": ["birefringence: HSE06, on the structure from r²SCAN+rVV10, of the electrons alone, at long wavelengths; in size", "electronic permittivity: HSE06, on the structure from r²SCAN+rVV10", "refractive index: HSE06, on the structure from r²SCAN+rVV10, of the electrons alone, at long wavelengths"], "in_general": "Perturbation theory gives the electronic permittivity and, except in most magnets, the Born charges. Where it can't take the ground state's functional, another stands in. Harmonic vibrations give the ions' part. Against measurements, r²SCAN's electronic permittivity was typically 5% off (HSE06's 2%), at worst 31% high or 66% low, and the top frequency 3%. Across 120 crystals, r²SCAN's static permittivity was typically 4% off below 20, and 21% above. Our DFT code gives the electrons' response and force constants. A repeat uses VASP. Our own scripts take slopes where runs give only forces or Berry phases, impose symmetry and sum rules, find the modes, and apply Gonze and Lee's formulas."}, "notes": ["Our DFT code calculated the vibrations at Γ and the Born charges in r²SCAN+rVV10, from the forces and the Berry phases with atoms moved, for the relaxed crystal, in its magnetic order. Perturbation theory here doesn't take that functional with spin, so the electronic permittivity is HSE06's, on the same structure. In our tests HSE06's electronic permittivity was 5% below the measured one in MnO, and 7 to 25% below PBEsol+U's in four oxides."], "values": {"electronic_permittivity": "7.32 (in HSE06, on the structure from r²SCAN+rVV10)", "static_permittivity": 10.2, "refractive_index": "2.706 (in HSE06, on the structure from r²SCAN+rVV10)", "birefringence": "0 (in HSE06, on the structure from r²SCAN+rVV10)", "lowest_optical_vibration_at_Γ_in_cm⁻¹": "97 (in r²SCAN+rVV10)", "highest_vibration_at_Γ_without_the_longitudinal_shift_in_cm⁻¹": "393 (in r²SCAN+rVV10)", "highest_vibration_at_Γ_with_the_longitudinal_shift_in_cm⁻¹": 393}, "structure": {"origin_choice": 2, "cell": {"a": 10.245}, "sites": [["Cd", "8a", 0.125, 0.125, 0.125], ["Cr", "16d", 0.5, 0.5, 0.5], ["S", "32e", 0.265, 0.265, 0.265]], "relaxed_in": "r²SCAN+rVV10", "starting_structure": "a measured one from the Crystallography Open Database"}, "notes_on_the_results": {"notes": ["Electronic permittivity ε∞, with the ions held: 7.32. Well below the gap and above the vibrations, the mean gives a refractive index of 2.706.", "Born charges in e, as means over directions: Cd +2.26, Cr +2.27 (principal values +1.48, +1.48 and +3.85), S −1.70.", "Static permittivity, with the ions free and the cell held: 10.2. Of the 2.90 that the ions add to the mean, 1.73 comes from the vibration at 318 cm⁻¹ (kinetic energy 52% Cr and 48% S), 0.65 from that at 103 cm⁻¹ (53% Cd, 25% S and 23% Cr) and 0.33 from that at 373 cm⁻¹ (67% S and 31% Cr). The polar vibrations' mean frequency, weighted by what each adds and taken over inverse squares, is 185 cm⁻¹.", "Optical vibrations at Γ, without the longitudinal shift, in cm⁻¹: 97 (×3), 103* (×3), 129 (×3), 207 (×2), 234 (×3), 249* (×3), 254 (×2), 278 (×3), 299 (×2), 300 (×3), 307, 318* (×3), 347 (×3), 373* (×3), 383, 393. Those marked * are infrared-active. The lowest one's kinetic energy is 92% Cd, and the highest one's 100% S. With the field that a long polar wave brings, the polar vibrations reach 389 cm⁻¹ at most, so the highest frequency is still the 393 of one that isn't polar.", "For comparison, the crystal was relaxed again and calculated wholly in PBEsol, with a U of 2.8 eV on Cr, without dispersion forces. Its volume there is 0.5% smaller. That gives a mean electronic permittivity of 9.35 and a static one of 11.6, with the lowest vibration at 95 cm⁻¹."]}, "run_times": {"this_calculation": ["Our DFT code, r²SCAN+rVV10 finite-difference Γ-point phonons with their ground state (14 atoms, 5×5×5 k-mesh, spin-polarised): 2.0 min on 16 vCPUs (Intel Xeon).", "Our DFT code, r²SCAN+rVV10 single point with Berry-phase polarisation (14 atoms, 5×5×5 k-mesh, spin-polarised): 2.0 min on 4 vCPUs (Intel Xeon).", "Our DFT code, r²SCAN+rVV10 single point with Berry-phase polarisation, 4 runs (14 atoms, 5×5×5 k-mesh, spin-polarised): 63 to 67 s each on 16 vCPUs (Intel Xeon), summing to 4.4 min.", "Our DFT code, HSE06 single point (14 atoms, 3×3×3 k-mesh, spin-polarised): 45 s on 16 vCPUs (Intel Xeon).", "Our DFT code, HSE06 DFPT permittivity and Born charges with their ground state (14 atoms, 3×3×3 k-mesh, 6×6×6 k-mesh for the field's response in a reduced basis, 2×2×2 k-mesh for the exact exchange in that response, spin-polarised): 5.9 min on 32 vCPUs (AMD EPYC).", "Our DFT code, PBEsol+U single point, 2 runs (14 atoms, spin-polarised): 8 s (4×4×4 k-mesh) and 27 s (5×5×5 k-mesh) on 4 vCPUs.", "Our DFT code, PBEsol+U relaxation (14 atoms, 4×4×4 k-mesh, spin-polarised, 4 steps): 22 s on 4 vCPUs (AMD EPYC).", "Our DFT code, PBEsol+U single point with band energies, 3 runs (14 atoms, 5×5×5 k-mesh, spin-polarised): from 25 s (bands at 11 k-points) to 37 s (bands at 21 k-points) on 4 vCPUs (Intel Xeon), summing to 87 s.", "Our DFT code, PBEsol+U DFPT Γ-point phonons, permittivity and Born charges with their ground state (14 atoms, 5×5×5 k-mesh, 8×8×8 k-mesh for the field's response in a reduced basis, spin-polarised): 3.4 min on 16 vCPUs (AMD EPYC).", "Together these used 6.3 vCPU-hours."]}}